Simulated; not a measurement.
{"step": "SiH3N(CH3)2* → SiH2N(CH3)2* + H*", "covered_by": "Ti*, 24 in the cell, or 17.6 a nm²", "face": "C54-TiSi₂(111)", "about": "Part of a network of reactions for the thermal atomic layer deposition of TiSi2 on itself. The slab was cut from the crystal at rev-vdW-DF2's lattice (a = 4.805, b = 8.267, c = 8.541 Å), and is 6.9 Å thick, with its lowest 42% of atoms held and Si outermost. In rev-vdW-DF2 it had the lowest surface energy of 26 endings of 9 low-index faces that aren't polar, each in its smallest cell, at chemical potentials midway between those of the film's equilibria with its two neighbouring solids. In rev-vdW-DF2's tests of this slab with Cl, CO and an adatom, a finer k-mesh than the energies' moved an energy of adsorption by up to 0.01 eV (1.1%), a wider cell (where the site was the same) by 0.006 eV (0.5%), and more held layers by 0.04 eV (3.5%), where the percentages are of those energies' mean size. The film is taken to be this form of the crystal, though it may grow in another, or be amorphous.", "method": "Plane-wave PAW DFT in our DFT code. rev-vdW-DF2 made the structures and vibrations, from starts that learned potentials proposed, and r²SCAN+rVV10, optB88-vdW and RPBE are single points on those structures. optB88-vdW is close kin to rev-vdW-DF2, so their agreement shows little. RPBE has no dispersion, so it binds large fragments too weakly, to the slab and to each other. A star marks what is adsorbed. Energies are electronic, with no zero-point energy unless they say so. PET-MAD ran with D3 dispersion. The slab is Ti24Si48, with its lowest 30 atoms held, in a cell of 1.36 nm² by 27.5 Å, with a dipole correction. Its k-mesh is 2×2 shifted for structures and 3×3 for energies, which are extrapolated from a Gaussian smearing of 0.2 eV. Each energy had a search for lower electronic states. rev-vdW-DF2's also tested for a magnet, and the other methods have spin only where it found one. In a bond or a structure the slab's atoms are marked (s) and the layer's (l), and z is from the slab's highest atom under the layer alone. Atoms count as bonded within 1.22 times the sum of their covalent radii plus 0.1 Å, and hollows of different stacking aren't told apart. Wavenumbers are with the slab held still, so by the reduced mass the stretch of a bond to one of its atoms is too low, by up to about half where that atom is much the lighter. The layer is held still too, so the stretch of a heavy atom's bond to one of its light atoms can be several times too low. The layer serves as the surface. Its atoms stay near their places in the lowest arrangement found in which all touch the slab, and none of the slab's moves by over about 1.8 Å. Each energy is taken against that layer alone. Whatever the equation names is added to the whole layer. Whether such a layer would form, or last at a process's temperature, isn't tested here. Each reactant and product is at its lowest found, in a cell of its own with the whole layer.", "the_layer_alone_in_rev-vdW-DF2": {"copies_by_their_bonds": {"Ti to 2 Si": 6, "Ti to 1 Si": 6, "Ti to 4 Si and 2 Ti": 6, "Ti to 3 Si and 1 Ti": 6}, "contacts_of_bonding_length_between_copies": {"Ti–Ti": 78}, "it_rebuilds_the_face": "It moves atoms of the slab by up to about 0.9 Å."}, "search": "The learned potential PET-MAD began 18 scans and 40 guesses with the bonds half made, and refined the lowest. DFT tried 2 of its lowest paths, and a lower one may exist. Moves between sites are taken to be faster than the step.", "known_errors": ["Against 15 barriers of small molecules on Ru, Rh, Ir and NiAl, derived from measurements (three are those of functionals that match molecular beams, one of them RPBE), the mean absolute error was 0.41 eV (46% of the mean size) in rev-vdW-DF2, 0.50 (55%) in r²SCAN+rVV10, 0.35 (39%) in optB88-vdW and 0.16 (18%) in RPBE. On average rev-vdW-DF2 put the 7 from the gas 0.56 eV (77%) too low, the 5 splittings on the surface 0.29 eV (31%) too low and the 3 recombinations 0.28 eV (22%) too high. In rev-vdW-DF2, 29 differences between them of over 0.2 eV (0.87 on average) were 58% off, and 86% had the right sign. So rev-vdW-DF2 missed our pass mark (0.2 eV and 25%, with differences under 50% off and 85% right in sign). RPBE met it. Trends between faces are barely tested. No measured case had a halogen, a precursor or a large ligand, or was on Mo or a silicide.", "That check is of clean faces. Among spectators only two values were checked, water's binding among O on Ru and CO's barrier to burning among O on Rh (with 0.44 of a layer, against the measured 0.5), and the mean absolute error was 0.18 eV (20% of the mean size) in rev-vdW-DF2, 0.33 (37%) in r²SCAN+rVV10, 0.18 (21%) in optB88-vdW and 0.27 (30%) in RPBE. These are too few for a pass.", "A lower arrangement may exist. A fragment that is no step's reactant has seldom had such a start.", "Of 161 random states and tops on covered faces, a search twice as long from another seed found one lower by over 0.1 eV for 29 (18%), by 1.12 eV at most, and only a higher one for 25. It found one for 1 of the 2 that had none.", "In 14 random cases with no spin in the narrower cells, VASP's r²SCAN+rVV10 gave the saddles' heights over their two ends within 0.008 eV of this program's on average (1.0% of their mean size), and 0.04 eV at worst."], "outcome": "On the lowest proposed path DFT couldn't converge this step's saddle, so the barrier is only an estimate, which may be too high or too low. The top is no stationary point: DFT relaxed it with its reacting coordinates held where PET-MAD's path was highest, and with springs on any other bond within the adsorbate that was about to part. ", "in_rev-vdW-DF2": {"apart": {"SiH3N(CH3)2*": "N to 1 Ti; Si to 4 Ti; H to 2 Ti; H to 1 Ti", "H*": "H to 3 Ti"}, "at_the_top": {"bonds_to_the_slab_Å": {"N5–Ti(l)": [2.3], "C6–Ti(l)": [2.5], "H9–Ti(l)": [2.13], "Si10–Ti(l)": [2.49, 2.64, 2.72, 3.02], "H12–Ti(l)": [1.97], "H13–Ti(l)": [1.86, 1.89, 1.9]}, "own_bonds_Å": {"C1–N5": 1.47, "N5–C6": 1.46, "N5–Si10": 1.89, "Si10–H11": 1.52, "Si10–H12": 1.68}, "bader_charge_e": -1.85, "bader_charges_e": {"C1": 0.3, "N5": -1.36, "C6": 0.24, "Si10": 1.03}, "work_function_eV": {"the_layer_alone": 3.52, "with_it": 3.31}, "moment_of_the_cell_μB": {"the_layer_alone": 4.54, "with_it": 0.6}, "wavenumbers_cm-1": "97 111 136 179 217 238 276 311 359 392 408 427 511 547 644 781 891 1014 1041 1058 1097 1111 1125 1190 1258 1331 1387 1411 1429 1449 1491 1495 1973 2648 2734 2865 2910 2919 2954", "sum_of_the_atoms_moments_without_their_signs_μB": {"about": "Some moments are opposed, so a change in the cell's moment may be one of their order.", "the_layer_alone": 5.0, "with_it": 4.1}}}, "notes": ["Where a top lies below the reactants or the products, the barrier is only the rise to the higher of those."], "doubts": ["Some of these results are doubtful; see the notes after them."], "notes_on_the_results": {"doubts": ["SiH3N(CH3)2* had the program's warning on its electronic state: changed order.", "In rev-vdW-DF2 2 of 5 starts of SiH3N(CH3)2* didn't stay as they were. The lowest of those became SiH2N(CH3)2* + H*, 0.98 eV below the given state, which may be short-lived.", "On PET-MAD 86 of 112 starts of SiH3N(CH3)2* broke up, so it may split as it lands. Its state is only the lowest that stayed whole.", "H* had the program's warning on its electronic state: changed order.", "The top had the program's warning on its electronic state: changed order, unconfirmed state."]}, "run_times": ["a search for a fragment's layers with the learned potential PET-MAD (104 atoms): 3,936 s on 16 vCPUs (AMD EPYC).", "anneals by molecular dynamics, and relaxations with a learned potential, and not DFT (96 atoms): 111 s on one shared H100.", "relaxations with a learned potential, and not DFT (96 atoms): 1 s on one shared H100.", "rev-vdW-DF2 relaxation of a slab in our DFT code, 5 runs (96 atoms): 226 to 412 s each on 16 vCPUs (AMD EPYC, Intel Xeon).", "rev-vdW-DF2 single point on a slab in our DFT code, with a search for lower electronic states, 3 runs (96 atoms): 186 to 1,286 s each on 16 vCPUs (AMD EPYC).", "a search for a fragment's poses with the learned potential PET-MAD (109 atoms): 2,286 s on 16 vCPUs (Intel Xeon).", "a search for a step's saddles with the learned potential PET-MAD (109 atoms): 1,302 s on 16 vCPUs (AMD EPYC).", "rev-vdW-DF2 search for a saddle and its ends in our DFT code, with the learned potential PET-MAD choosing the steps (109 atoms): 13,936 s on 16 vCPUs (Intel Xeon).", "r²SCAN+rVV10 single point on a slab in our DFT code, with a search for lower electronic states (96 atoms): 538 s on 16 vCPUs (AMD EPYC).", "optB88-vdW single point on a slab in our DFT code, with a search for lower electronic states (96 atoms): 367 s on 16 vCPUs (AMD EPYC).", "RPBE single point on a slab in our DFT code, with a search for lower electronic states (96 atoms): 251 s on 16 vCPUs (AMD EPYC).", "rev-vdW-DF2 single point on a slab in our DFT code, with a search for lower electronic states (109 atoms): 1,318 s on 32 vCPUs (AMD EPYC).", "r²SCAN+rVV10 single point on a slab in our DFT code, with a search for lower electronic states (109 atoms): 524 s on 32 vCPUs (AMD EPYC).", "optB88-vdW single point on a slab in our DFT code, with a search for lower electronic states (109 atoms): 157 s on 32 vCPUs (AMD EPYC).", "RPBE single point on a slab in our DFT code, with a search for lower electronic states (109 atoms): 156 s on 32 vCPUs (AMD EPYC).", "rev-vdW-DF2 force constants of an adsorbate by finite differences in our DFT code, 3 runs (109 atoms): 645 to 1,791 s each on 16 vCPUs (AMD EPYC, Intel Xeon)."]}